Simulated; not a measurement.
{"material": "amorphous Sc₀.₅Ti₀.₅O₁.₂₇N₀.₃₂ on monolayer WS₂", "family": "amorphous insulators on monolayer channels", "design": {"channel": "WS2", "host": "Ti", "guest": "Sc", "share": 0.5, "nitrogen": 0.2}, "what": "one cell of amorphous Sc₀.₅Ti₀.₅O₁.₂₇N₀.₃₂", "formula": "Sc21Ti21N13O54", "method": "Quenched from the melt with the learned potential PET-MAD, which also gave the vibrations, and relaxed with its cell in r²SCAN (our DFT code). The gap with vibrations is from one snapshot, so its difference from the gap at rest is noisy. A gap is at Γ. It passes over one filled level for every 20 anions, and up to as many empty ones that are spread over fewer than ten atoms. The optical permittivity is from r²SCAN in VASP.", "check_against_measurements": {"summary": "This method failed its check, against 20 barriers for holes by photoemission on MoS₂ and WS₂ of one or more layers. A change of insulator was 1.31 eV off (root mean square), where 0.5 was allowed and predicting no change gives 1.28. The values were 1.0 eV off, and the worst, one each of TiO₂ and ZnO, 2.5 eV. Three changes of channel on silica were 0.95 eV off, against 0.57. Six conduction edges by internal photoemission were from 0.4 eV too low to 1.4 eV too high. These figures are from before hydrogen was tethered to the anions in the melt. The channel's gap, which the barrier for electrons subtracts, is unchecked, as are the density, the permittivity and the bonds.", "properties": {}}, "caveats": ["By our own rule, a cell is partly crystallised if its cations' strongest Bragg peak is over half a perfect crystal's. Glassy ones have 0.15 to 0.4 of it, and some lie between.", "The hybrid's gaps of these glasses can miss those of real films by about 2 eV either way. Silica's is 9.9 eV against a measured 8.9 (Afanas'ev and Stesmans, 2000)."], "quench_ps": 14.7, "partly_crystallised": false, "density_g_cm3": 3.84, "optical_permittivity_zz": 5.377, "gap_ev": {"r2scan": 2.895, "hse06": 3.931, "dielectric_dependent_pbe0": 4.133, "dielectric_dependent_pbe0_with_vibrations": 3.818}, "cations": {"Sc": {"anions_around": 6.476, "median_bond_angstrom": 2.158}, "Ti": {"anions_around": 5.381, "median_bond_angstrom": 1.946}}, "largest_force_left_ev_angstrom": 0.015, "structure_from_learned_potential": {"lattice_angstrom": [[10.89, 0.0, 0.0], [0.0, 10.89, 0.0], [0.0, 0.0, 10.89]], "sites_fractional": [["Sc", 0.3554, 0.1148, 0.125], ["O", 0.4975, 0.2165, 0.1796], ["Sc", 0.1963, 0.8277, 0.8587], ["O", 0.2292, 0.2025, 0.2696], ["O", 0.2548, 0.6544, 0.2418], ["O", 0.6089, 0.2365, 0.5425], ["O", 0.2096, 0.7168, 0.6812], ["O", 0.6554, 0.3278, 0.7827], ["O", 0.6948, 0.9987, 0.8262], ["Sc", 0.3378, 0.8434, 0.6057], ["O", 0.0786, 0.6734, 0.862], ["O", 0.3405, 0.9289, 0.2079], ["O", 0.1499, 0.9445, 0.5231], ["O", 0.7997, 0.0048, 0.1253], ["Sc", 0.581, 0.5999, 0.6113], ["Sc", 0.0757, 0.6126, 0.3072], ["O", 0.5791, 0.9719, 0.2042], ["O", 0.4648, 0.6682, 0.0485], ["Sc", 0.3548, 0.0618, 0.8339], ["Sc", 0.761, 0.3724, 0.9371], ["Ti", 0.9537, 0.088, 0.1926], ["O", 0.0967, 0.7992, 0.326], ["O", 0.5856, 0.405, 0.9994], ["O", 0.0092, 0.8615, 0.7363], ["O", 0.0209, 0.9369, 0.1314], ["O", 0.3982, 0.2537, 0.82], ["O", 0.3199, 0.6854, 0.4875], ["Sc", 0.8697, 0.8264, 0.1171], ["O", 0.1445, 0.4412, 0.7321], ["Ti", 0.8011, 0.6589, 0.8156], ["O", 0.6619, 0.407, 0.2701], ["O", 0.0729, 0.5223, 0.4817], ["N", 0.9269, 0.5848, 0.7027], ["O", 0.724, 0.6675, 0.476], ["Ti", 0.8668, 0.5601, 0.1244], ["Ti", 0.5364, 0.3723, 0.1604], ["Ti", 0.7214, 0.0099, 0.2942], ["O", 0.9045, 0.0058, 0.5367], ["O", 0.952, 0.7535, 0.5164], ["O", 0.253, 0.9765, 0.9833], ["O", 0.9992, 0.2759, 0.297], ["Ti", 0.4786, 0.8908, 0.32], ["O", 0.7251, 0.4745, 0.6101], ["Sc", 0.5726, 0.8519, 0.7761], ["Ti", 0.1386, 0.2987, 0.1494], ["N", 0.0926, 0.215, 0.5326], ["O", 0.5963, 0.8495, 0.9809], ["O", 0.8791, 0.53, 0.3116], ["N", 0.7311, 0.6623, 0.1421], ["Ti", 0.0189, 0.5215, 0.8685], ["Sc", 0.1763, 0.8388, 0.162], ["N", 0.3086, 0.4442, 0.4494], ["Ti", 0.0412, 0.3036, 0.6889], ["Ti", 0.0186, 0.8996, 0.4306], ["Sc", 0.8743, 0.5434, 0.5128], ["N", 0.4427, 0.4609, 0.6641], ["O", 0.8503, 0.3442, 0.4662], ["Ti", 0.4472, 0.3698, 0.5133], ["Ti", 0.8419, 0.9143, 0.811], ["O", 0.7613, 0.8096, 0.693], ["Sc", 0.6568, 0.0454, 0.0001], ["N", 0.1165, 0.2006, 0.7928], ["O", 0.4157, 0.4791, 0.201], ["Ti", 0.6199, 0.6832, 0.0002], ["Ti", 0.4882, 0.3938, 0.8261], ["N", 0.8588, 0.5478, 0.9433], ["N", 0.3739, 0.199, 0.5094], ["O", 0.3639, 0.4743, 0.9116], ["Ti", 0.7315, 0.3097, 0.6303], ["Sc", 0.235, 0.3397, 0.8793], ["O", 0.1238, 0.4466, 0.9913], ["O", 0.88, 0.2161, 0.6439], ["Sc", 0.7669, 0.8426, 0.5104], ["O", 0.3854, 0.9622, 0.4549], ["O", 0.2455, 0.7438, 0.0208], ["O", 0.2315, 0.9706, 0.7306], ["Sc", 0.6556, 0.6023, 0.3173], ["Sc", 0.4113, 0.8576, 0.0218], ["Ti", 0.9547, 0.1893, 0.9162], ["Sc", 0.3025, 0.5683, 0.07], ["Sc", 0.0691, 0.0375, 0.6829], ["Sc", 0.2608, 0.5441, 0.6047], ["O", 0.4718, 0.0551, 0.9845], ["O", 0.6249, 0.9697, 0.4393], ["N", 0.6304, 0.636, 0.8261], ["Ti", 0.0362, 0.7125, 0.6691], ["Sc", 0.2337, 0.0944, 0.4294], ["O", 0.7871, 0.1911, 0.9614], ["N", 0.5044, 0.7286, 0.3135], ["Ti", 0.4983, 0.0916, 0.5382], ["N", 0.8308, 0.7975, 0.9279], ["N", 0.8064, 0.1581, 0.3092], ["O", 0.8458, 0.3841, 0.1202], ["O", 0.5109, 0.7712, 0.6213], ["Sc", 0.1448, 0.3616, 0.4055], ["O", 0.1396, 0.4474, 0.2336], ["O", 0.0389, 0.0524, 0.3444], ["O", 0.9315, 0.347, 0.8348], ["O", 0.3924, 0.8429, 0.8344], ["Ti", 0.8286, 0.3394, 0.2875], ["O", 0.9554, 0.0385, 0.8486], ["O", 0.268, 0.2563, 0.0444], ["Ti", 0.9321, 0.1728, 0.4665], ["Ti", 0.3784, 0.6017, 0.3548], ["O", 0.9918, 0.6764, 0.1442], ["O", 0.5315, 0.516, 0.4393], ["O", 0.4781, 0.0174, 0.6865], ["O", 0.8333, 0.8828, 0.329], ["N", 0.0238, 0.1882, 0.0728]]}, "structure_after_r2scan": {"lattice_angstrom": [[10.889, -0.119, -0.224], [-0.119, 10.825, -0.095], [-0.224, -0.095, 10.996]], "sites_fractional": [["Sc", 0.3485, 0.1132, 0.1168], ["O", 0.4936, 0.2158, 0.1882], ["Sc", 0.2048, 0.83, 0.855], ["O", 0.229, 0.1791, 0.2606], ["O", 0.2495, 0.6536, 0.2345], ["O", 0.6191, 0.2172, 0.5461], ["O", 0.2124, 0.7205, 0.6827], ["O", 0.6512, 0.3333, 0.7884], ["O", 0.6973, 0.9928, 0.8196], ["Sc", 0.3337, 0.8461, 0.6011], ["O", 0.0807, 0.6765, 0.8549], ["O", 0.343, 0.9268, 0.2006], ["O", 0.1506, 0.9474, 0.525], ["O", 0.8038, 0.0066, 0.1296], ["Sc", 0.5797, 0.5954, 0.6072], ["Sc", 0.077, 0.619, 0.3115], ["O", 0.5811, 0.9567, 0.2015], ["O", 0.4693, 0.6729, 0.0517], ["Sc", 0.3698, 0.0632, 0.8311], ["Sc", 0.7621, 0.3697, 0.945], ["Ti", 0.9591, 0.0929, 0.1929], ["O", 0.1016, 0.804, 0.3314], ["O", 0.5881, 0.4041, 0.0055], ["O", 0.0102, 0.8596, 0.7295], ["O", 0.0272, 0.9403, 0.1373], ["O", 0.3954, 0.2586, 0.823], ["O", 0.3068, 0.6833, 0.482], ["Sc", 0.8733, 0.829, 0.114], ["O", 0.1431, 0.4446, 0.7365], ["Ti", 0.8024, 0.6537, 0.8195], ["O", 0.6656, 0.409, 0.2731], ["O", 0.072, 0.5452, 0.4998], ["N", 0.9179, 0.585, 0.7027], ["O", 0.7168, 0.663, 0.4686], ["Ti", 0.8683, 0.5624, 0.1288], ["Ti", 0.5344, 0.37, 0.1614], ["Ti", 0.7215, 0.0059, 0.2926], ["O", 0.9043, 0.0041, 0.5434], ["O", 0.9447, 0.7534, 0.5144], ["O", 0.266, 0.9904, 0.9762], ["O", 0.0023, 0.2621, 0.2819], ["Ti", 0.4763, 0.8906, 0.3194], ["O", 0.722, 0.462, 0.5926], ["Sc", 0.5727, 0.8443, 0.7754], ["Ti", 0.1455, 0.2944, 0.1627], ["N", 0.089, 0.215, 0.5371], ["O", 0.6055, 0.8467, 0.9779], ["O", 0.8939, 0.5352, 0.3093], ["N", 0.7326, 0.6622, 0.1422], ["Ti", 0.0223, 0.5233, 0.873], ["Sc", 0.1774, 0.8311, 0.1646], ["N", 0.2868, 0.4365, 0.4536], ["Ti", 0.039, 0.3058, 0.6931], ["Ti", 0.0152, 0.8963, 0.4326], ["Sc", 0.8697, 0.5472, 0.5088], ["N", 0.4395, 0.4609, 0.6612], ["O", 0.8939, 0.3565, 0.4536], ["Ti", 0.4282, 0.3701, 0.5084], ["Ti", 0.845, 0.9098, 0.8025], ["O", 0.757, 0.8013, 0.6884], ["Sc", 0.6678, 0.0414, 0.9917], ["N", 0.1139, 0.205, 0.7961], ["O", 0.4204, 0.4837, 0.2014], ["Ti", 0.6209, 0.6795, 0.9986], ["Ti", 0.486, 0.4026, 0.8245], ["N", 0.8632, 0.5481, 0.9475], ["N", 0.3775, 0.1947, 0.5118], ["O", 0.3676, 0.4826, 0.9087], ["Ti", 0.7239, 0.3057, 0.6437], ["Sc", 0.2376, 0.3424, 0.8862], ["O", 0.1352, 0.4654, 0.9909], ["O", 0.8745, 0.2242, 0.6375], ["Sc", 0.7642, 0.8399, 0.5082], ["O", 0.3822, 0.9606, 0.4495], ["O", 0.2512, 0.7517, 0.0189], ["O", 0.236, 0.9729, 0.7317], ["Sc", 0.6381, 0.603, 0.3106], ["Sc", 0.4223, 0.8633, 0.0248], ["Ti", 0.9588, 0.1901, 0.9144], ["Sc", 0.3055, 0.5754, 0.0657], ["Sc", 0.0728, 0.0368, 0.6835], ["Sc", 0.256, 0.5476, 0.6076], ["O", 0.4859, 0.0592, 0.9853], ["O", 0.6249, 0.9653, 0.4345], ["N", 0.6295, 0.6291, 0.8243], ["Ti", 0.0352, 0.706, 0.6676], ["Sc", 0.2281, 0.0986, 0.4304], ["O", 0.7907, 0.1881, 0.9589], ["N", 0.4936, 0.7262, 0.3182], ["Ti", 0.4992, 0.0849, 0.5373], ["N", 0.8394, 0.8009, 0.925], ["N", 0.8016, 0.1621, 0.317], ["O", 0.844, 0.3847, 0.1238], ["O", 0.5026, 0.7616, 0.6212], ["Sc", 0.1012, 0.3737, 0.4174], ["O", 0.1346, 0.4443, 0.2468], ["O", 0.0283, 0.0515, 0.3537], ["O", 0.9307, 0.3483, 0.8379], ["O", 0.3979, 0.8445, 0.8384], ["Ti", 0.8301, 0.3392, 0.2881], ["O", 0.9541, 0.041, 0.8382], ["O", 0.2719, 0.27, 0.0525], ["Ti", 0.9268, 0.1657, 0.4713], ["Ti", 0.3692, 0.599, 0.3556], ["O", 0.9959, 0.6824, 0.1461], ["O", 0.5165, 0.5125, 0.4354], ["O", 0.4774, 0.0081, 0.6817], ["O", 0.831, 0.8804, 0.3309], ["N", 0.0301, 0.1873, 0.0692]]}, "run_times": ["r²SCAN and HSE06 on the channel in our DFT code, 2 runs (3 to 12 atoms): 22 to 28 s each on 16 vCPUs (AMD EPYC, Intel Xeon).", "melt, quench and vibrations of the glass with PET-MAD, 6 runs (109 atoms): 969 to 2,517 s each on 4 vCPUs (AMD EPYC, Intel Xeon).", "r²SCAN relaxation of the glass in our DFT code, 6 runs (109 atoms): 212 to 484 s each on 16 vCPUs (AMD EPYC).", "levels of the glass in our DFT code, once with HSE06 and twice with dielectric-dependent PBE0, 6 runs (109 atoms): 294 to 658 s each on 16 vCPUs (AMD EPYC, Intel Xeon).", "melt and quench of the film with PET-MAD, 16 runs (131 atoms): 797 to 1,098 s each on 4 vCPUs (Intel Xeon).", "relaxation of the sheet on the film with PET-MAD and D3, 16 runs (167 atoms): 340 to 648 s each on 4 vCPUs (AMD EPYC, Intel Xeon).", "r²SCAN+rVV10 relaxation of the stack in our DFT code, 16 runs (167 atoms): 54 to 185 s each on 16 vCPUs (AMD EPYC, Intel Xeon)."]}